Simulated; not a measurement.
{"formula": "CsSCN", "space_group": "Pnma", "property": "the elastic constants, and the bulk, shear and Young's moduli, in a hybrid", "method": {"name": "small strains in a hybrid, starting from the crystal as relaxed in r²SCANh", "program": "dft", "run_in": "r²SCANh", "as_run": ["The DFT code strained the relaxed crystal in r²SCANh. Its stresses are corrected for a coarse k-mesh by runs of r²SCAN."], "in_general": "The crystal is strained slightly along each independent direction, in the hybrid that relaxed it and its own magnetic order. Each cell's atoms are relaxed on a coarse k-mesh, and r²SCAN's change of stress on a fine one corrects for that, except in a magnetic or correlated insulator, or where a strain nearly closes r²SCAN's gap. The moduli are Hill's means at 0 K. The DFT code relaxes the crystal and each strained cell's atoms, and gives the stresses. Our own scripts combine them and fit the constants."}, "notes": ["The DFT code strained the relaxed crystal in r²SCANh. Its stresses are corrected for a coarse k-mesh by runs of r²SCAN."], "caution": "Some of these results are doubtful; see the notes after them.", "structure": {"cell": {"a": 8.047, "b": 6.312, "c": 8.407}, "sites": [["Cs", "4c", 0.1769, 0.25, 0.1078], ["C", "4c", 0.1746, 0.25, 0.5597], ["N", "4c", 0.2872, 0.25, 0.4709], ["S", "4c", 0.0214, 0.25, 0.6868]], "relaxed_in": "r²SCANh", "starting_structure": "a calculated one from the Materials Project"}, "values": {"bulk_modulus_in_GPa": 13, "shear_modulus_in_GPa": 5, "Young's_modulus_in_GPa": 13}, "notes_on_the_results": {"notes": ["Elastic constants in GPa (atoms relaxed under strains of about 1%, x along a and y in the plane of a and b): C₁₁ = 19.4, C₁₂ = 6.8, C₁₃ = 14.3, C₂₂ = 22.4, C₂₃ = 5.3, C₃₃ = 27.7, C₄₄ = 2.4, C₅₅ = 8.6, C₆₆ = 3.3.", "A polycrystal, by Hill's mean: bulk modulus 13.3 GPa, shear modulus 5.0 GPa, Young's modulus 13.3 GPa, Poisson's ratio 0.33. The crystal is so anisotropic that the mean is only a rough guide, since Reuss's and Voigt's bounds put the shear modulus between 4.2 and 5.7 GPa.", "Held at the hybrid's lattice and not its own, and with its atoms relaxed, r²SCAN gives a bulk modulus of 13.5 GPa and a shear modulus of 5.0 GPa."]}, "run_times": {"this_calculation": ["r²SCAN relaxation in a fixed cell for the elastic constants, 7 runs (16 atoms, 48 k-points): from 9 s (4 steps) to 19 s (5 steps) on 16 vCPUs, summing to 98 s.", "r²SCANh relaxation in a fixed cell for the elastic constants, 6 runs (16 atoms, 8 k-points): from 15 s to 31 s (both of those: 3 steps) on 16 vCPUs (Intel Xeon), summing to 1.8 min.", "r²SCAN single point for the elastic constants, 12 runs (16 atoms): from 9 s (8 k-points) to 20 s (48 k-points) on 4 vCPUs (Intel Xeon), summing to 2.9 min.", "Together these used 67 vCPU-minutes."]}}